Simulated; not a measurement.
{"formula": "LiMgPdF6", "space_group": "P4_2nm", "property": "orbital make-up of the electronic states", "method": {"name": "r²SCAN, with Löwdin's projections of the states", "program": "our DFT code", "known_error": "In our tests on 61 crystals, our DFT code and VASP agreed within 0.05 eV on a centre and 1 point on a share nine times in ten, but another choice of orbitals often changes a share by 10 to 60% of itself, and typically moves a centre by 0.1 eV, or by 0.3 for an early metal's d and 0.7 for a metal's p."}, "notes": ["Our DFT code projects the states on free atoms' orbitals, made orthogonal by Löwdin's method, and our own script averages over energy, so counts and shares are approximate.", "A shell's centre is the mean energy of the middle 80% of its filled states, over all its element's atoms, and its marks are the means around their 10% and 90% points. Its count includes its share of the bonds, so a formally empty shell has one too.", "What a shell has below the lowest energy that is counted, as in the 2s bands of N, O and F, is left out, so its count can be short.", "Energies are from the valence-band top, and states are counted down to −12 eV. A shell may have gaps between its marks, so its centre is a mean and needn't be a level. Weight in a distant band can pull a mark far out, and the centre too.", "The shares of the highest filled and the lowest empty state are means over any states that are degenerate with them. Those within 0.3 eV can differ, since a flatter band nearby can outweigh that state.", "The rest of the states lies in shells that aren't named, such as most elements' outer s, or in no orbital, as between the atoms. Most metals' empty p shells aren't projected on, so their neighbours' counts and shares take in part of that weight.", "The remaining notes are on the crystal's structure and ground state.", "r²SCAN can choose the wrong magnetic order, or give one to a crystal that really has none."], "caution": "The crystal's structure or ground state is in some doubt; see the notes after the results.", "structure": {"cell": {"a": 4.595, "c": 9.502}, "sites": [["Li", "2a", 0, 0, 0], ["Mg", "2a", 0, 0, 0.3442], ["Pd", "2a", 0, 0, 0.6742], ["F", "4c", 0.1995, 0.1995, 0.5025], ["F", "4c", 0.2017, 0.2017, 0.1771], ["F", "4c", 0.2014, 0.2014, 0.8431]], "relaxed_in": "r²SCAN", "starting_structure": "a calculated one from the Alexandria database"}, "values": {"filled_shells": {"Pd 4d": {"electrons_per_atom": 7.9, "centre_eV": -3.14, "lower_mark_eV": -6.2, "upper_mark_eV": -0.9}, "F 2p": {"electrons_per_atom": 5.7, "centre_eV": -3.96, "lower_mark_eV": -5.8, "upper_mark_eV": -2.2}}, "shares_within_0.3_eV_of_the_valence_band_top_percent": {"Pd 4d": 50, "F 2p": 46, "the rest": 3}, "shares_within_0.3_eV_of_the_conduction_band_bottom_percent": {"Pd 4d": 56, "F 2p": 38, "the rest": 5}, "shares_of_the_highest_filled_state_percent": {"Pd 4d": 49, "F 2p": 48, "the rest": 3}, "shares_of_the_lowest_empty_state_percent": {"Pd 4d": 57, "F 2p": 36, "the rest": 6}, "other_spins_edge_below_the_valence_band_top_eV": 1.12, "other_spins_edge_above_the_conduction_band_bottom_eV": 0.56, "top_and_bottom_have_opposite_spins": false}, "ground_state": {"method": "r²SCAN", "program": "our DFT code", "energy_above_hull_meV_per_atom": 36, "magnetic_order": "ferromagnetic", "kind_of_order_is_decided_in_this_method": false}, "notes_on_the_results": {"notes": ["The remaining notes are on the crystal's structure and ground state.", "The magnetic order is undecided, since the lowest states are too close to rank with confidence.", "The gap depends on the order: in r²SCAN and on the same k-points, another state, with opposed spins and no net moment, has a gap that is 0.05 eV wider.", "Without a U, the gap in r²SCAN of a compound with moments on an open d shell can be several times too narrow."]}, "run_times": {"this_property": ["Our DFT code, r²SCAN single point with density of states (18 atoms, 147 k-points, 864-point k-mesh for the density of states, spin-polarised): 25 s on 16 vCPUs (AMD EPYC)."]}}